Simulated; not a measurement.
{"formula": "CsTi(SO4)2", "space_group": "P-1", "property": "refractive index and optical absorption", "method": {"name": "r²SCAN+U by independent particles, moved to HSE06's gap, without excitons, local fields, phonons or spin–orbit coupling", "program": "dft", "known_error": "We have no test on magnets, and in our tests on 54 other crystals with direct gaps over 1.2 eV, it missed the refractive index measured below the gap by 3% on average."}, "notes": ["In a magnet one shift for all transitions is crude, and those within an ion's own shell, which colour many such crystals, are missing.", "The onsets share the error of HSE06's gap. In our tests on seven magnetic oxides of Ti or V, HSE06's gap was 0.9 to 2.2 eV wider than the measured one.", "Coordinates of k are in the reciprocal axes of the conventional cell.", "The remaining notes are on the crystal's structure and ground state.", "r²SCAN+U can choose the wrong magnetic order, or give one to a crystal that really has none.", "A U can give moments to a compound with one d electron that really has none, as it does the metal SrVO₃, and VO₂, whose ions really pair.", "With a U, an order of the d orbitals can distort a crystal far more than it really does."], "caution": "Some of these results are doubtful; see the notes after them.", "values": {"refractive_index_at_long_wavelengths": 1.63, "electronic_permittivity": 2.65, "refractive_index_at_589_nm": 1.65, "refractive_index_at_589_nm_by_polarisation": {"at 45° from c": 1.64, "at 50° from a": 1.64, "at 31° from b": 1.66}, "birefringence_at_long_wavelengths": 0.022, "birefringence_at_589_nm": 0.025, "abbe_number": 38, "onset_of_direct_absorption_at_1_per_μm_eV": 3.11, "onset_above_band_gap_eV": 0.11, "onset_of_direct_absorption_at_10_per_μm_eV": 5.6, "direct_absorption_at_589_nm_per_μm": 0, "efficiency_of_an_ideal_solar_cell_0.5_μm_thick_by_direct_absorption_percent": 1.9}, "structure": {"cell": {"a": 4.956, "b": 4.969, "c": 8.821, "alpha": 89.94, "beta": 89.53, "gamma": 60.67}, "sites": [["Cs", "1a", 0, 0, 0], ["Ti", "1b", 0, 0, 0.5], ["S", "2i", 0.3411, 0.3305, 0.3048], ["O", "2i", 0.0927, 0.2709, 0.365], ["O", "2i", 0.2945, 0.6268, 0.3669], ["O", "2i", 0.3304, 0.3393, 0.1404], ["O", "2i", 0.3541, 0.9235, 0.645]], "relaxed_in": "r²SCAN+U (U = 1.4 eV on Ti)", "starting_structure": "a calculated one, made by putting other elements into a structure from the Materials Project or the Crystallography Open Database and relaxing it with the learned potential PET-OMat"}, "ground_state": {"method": "r²SCAN+U", "program": "dft", "energy_above_hull_meV_per_atom": 0, "magnetic_order": "ferromagnetic", "kind_of_order_is_decided_in_this_method": false}, "notes_on_the_results": {"notes": ["Every transition is moved up by 1.16 eV, which makes the least direct gap 3.00 eV, as in HSE06. That is also its band gap.", "The transition across r²SCAN+U's least direct gap, at the zone-boundary point k = (0, 0.5, −0.5), is forbidden or nearly so: its Kane energy 2|p|²/m is under 0.01 eV. No transition at that point up to 3.0 eV higher has a mean Kane energy of 1 eV.", "Some polarisation reaches 1 per μm at 3.04 eV, but from 3.40 to 4.68 eV none does, and only at 5.46 eV do they all. The first polarisation lies nearly perpendicular to the bc plane and the last at 12° from c, 89° apart. In between, the strongest absorption falls back to 0.00 per μm, at 3.58 eV.", "Up to 10 eV, the mean ε₂, smoothed by 0.1 eV, has 7 peaks, of which the lowest in energy and the most prominent are 0.15 at 3.2 eV, 1.3 at 5.8 eV, 1.2 at 6.4 eV and 1.9 at 8.0 eV.", "Sunlight (AM1.5G) offers 1.9 mA/cm² above the band gap of 3.00 eV, of which a film 500 nm thick on a mirror, with no reflection at its front, absorbs 0.8. With only the radiative loss of a perfect absorber with that gap, a film's efficiency would be 1.9%.", "A weaker band lies below the main absorption, and the onset at 1 per μm may be either's.", "The remaining notes are on the crystal's structure and ground state.", "The crystal's relaxation began in space group P-3 with 12 atoms in the primitive cell, and didn't keep that symmetry.", "The magnetic order is undecided, since the lowest states are too close to rank with confidence."]}, "run_times": {"this_property": ["HSE06 single point with band energies (12 atoms, 40 k-points, bands at 4 k-points, spin-polarised): 72 s on 16 vCPUs (Intel Xeon).", "r²SCAN+U single point with independent-particle optics (12 atoms, 256 k-points, 86 bands, k·p interpolation between the k-points, spin-polarised): 1.9 min on 16 vCPUs (Intel Xeon).", "r²SCAN+U single point with independent-particle optics (12 atoms, 256 k-points, 1 k-point for the optics, 24 empty bands, spin-polarised): 26 s on 16 vCPUs (AMD EPYC).", "Together these used 57 vCPU-minutes."]}}